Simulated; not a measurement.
{"formula": "Fe(AsF3)2(AsF6)2", "space_group": "P2_1/c", "property": "magnetic ground state among collinear orders", "method": {"name": "r²SCAN+U+rVV10 (U = 2.5 eV on Fe)", "program": "dft", "known_error": "On oxides and halides with a U in our tests, it told rightly whether a magnet has a net moment or is an antiferromagnet in 158 of 184, missed measured ordered moments by 0.3 μB on average, and gave an order to 10 of 11 that really have none. Its competing phases and elements may have used one too. Put on one zero, their energies agreed within 0.13 meV per atom in nine of ten, but about one magnetic run in fifty ended in another state."}, "notes": ["The moments are spins alone, and a site's is that within a sphere whose radius is about 0.4 of its atom's shortest bond.", "In our tests on five chlorides and bromides, the gap in r²SCAN with a U was up to 1.5 eV too narrow. We have tested no fluoride, whose gap may be several eV too narrow."], "caution": "Some of these results are doubtful; see the notes after them.", "structure": {"cell": {"a": 7.181, "b": 12.197, "c": 9.791, "beta": 133.18}, "sites": [["Fe", "2a", 0, 0, 0], ["As", "2b", 0.5, 0, 0], ["As", "2d", 0.5, 0, 0.5], ["As", "4e", 0.0916, 0.2064, 0.5298], ["F", "4e", 0.0496, 0.7515, 0.6902], ["F", "4e", 0.0353, 0.1593, 0.0791], ["F", "4e", 0.2086, 0.0424, 0.9334], ["F", "4e", 0.2133, 0.0452, 0.4257], ["F", "4e", 0.337, 0.5431, 0.7681], ["F", "4e", 0.3284, 0.5437, 0.2741], ["F", "4e", 0.393, 0.2446, 0.6326], ["F", "4e", 0.4508, 0.6261, 0.0467], ["F", "4e", 0.5264, 0.1273, 0.9399]], "relaxed_in": "r²SCAN+U+rVV10 (U = 2.5 eV on Fe)", "starting_structure": "a calculated one from the Materials Project"}, "values": {"magnetic_order": "ferromagnetic", "kind_of_order_is_decided_in_this_method": false, "net_moment_μB_per_formula_unit": 4.0, "magnetisation_T": 0.15, "site_moments_μB": {"Fe": 3.49}}, "ground_state": {"method": "r²SCAN+U+rVV10", "program": "dft", "energy_above_hull_meV_per_atom": 4}, "notes_on_the_results": {"notes": ["The magnetic order is undecided, since the lowest states are too close to rank with confidence. One of them has opposed spins and no net moment, and the values are for another. The spins lie 7.2 Å or more apart and hardly couple, so they would be paramagnetic at all but the lowest temperatures.", "This is the lowest state found from 14 collinear starts. With the full k-points, and relaxed only where that promised a gain, the best other state, in which the share of Fe–Fe pairs that are opposed is none at 7.16 Å, none at 7.18 Å and all at 7.82 Å, lies within 0.1 meV per Fe of it. The gap depends on the order: in r²SCAN+U+rVV10 and on the same k-points, another state, with opposed spins and no net moment, has a gap that is 0.07 eV wider.", "The electrons with a U may settle in several states, and this is the lowest that a search found in this cell."]}}